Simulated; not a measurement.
{"formula": "RbAgZn2Cl6", "space_group": "C2/c", "property": "refractive index and optical absorption", "method": {"name": "r²SCAN+rVV10 by independent particles, moved to HSE06's gap, without excitons, local fields, phonons or spin–orbit coupling", "program": "dft", "known_error": "In our tests on 54 crystals with direct gaps over 1.2 eV, it missed the refractive index measured below the gap by 3% on average, while Abbe numbers were about a quarter too high, and absorption near the edge was often only half the measured."}, "notes": ["The onsets rest on HSE06's gap, which is too narrow in such halides, and leave out excitons, which lower a real edge and so take back part of that error. In our tests on five, that gap lay from 1.5 eV under the measured edge of absorption to 0.3 above it.", "The remaining notes are on the crystal's structure and ground state.", "r²SCAN+rVV10 puts Cu's and Ag's filled d levels too high, so such a compound's gap is typically 1 to 2 eV too narrow, and can close."], "structure": {"cell": {"a": 12.86, "b": 14.241, "c": 6.151, "beta": 97.16}, "sites": [["Rb", "4e", 0, 0.1073, 0.25], ["Ag", "4e", 0, 0.6904, 0.25], ["Zn", "8f", 0.1982, 0.4213, 0.237], ["Cl", "8f", 0.118, 0.2917, 0.0938], ["Cl", "8f", 0.1296, 0.0921, 0.7433], ["Cl", "8f", 0.1412, 0.4381, 0.5786]], "relaxed_in": "r²SCAN+rVV10", "starting_structure": "a calculated one from the Alexandria database"}, "values": {"refractive_index_at_long_wavelengths": 1.69, "electronic_permittivity": 2.86, "refractive_index_at_589_nm": 1.71, "refractive_index_at_589_nm_by_polarisation": {"at 31° from c": 1.7, "along b": 1.71, "at 38° from a": 1.73}, "birefringence_at_long_wavelengths": 0.026, "birefringence_at_589_nm": 0.028, "abbe_number": 41, "onset_of_direct_absorption_at_1_per_μm_eV": 5.26, "onset_above_band_gap_eV": 0.72, "onset_of_direct_absorption_at_10_per_μm_eV": 5.98, "direct_absorption_at_589_nm_per_μm": 0, "efficiency_of_an_ideal_solar_cell_0.5_μm_thick_by_direct_absorption_percent": 0.0}, "ground_state": {"method": "r²SCAN+rVV10", "program": "dft", "energy_above_hull_meV_per_atom": 42, "magnetic_order": "none"}, "notes_on_the_results": {"notes": ["Every transition is moved up by 1.07 eV, which makes the least direct gap 4.61 eV, as in HSE06. The band gap in HSE06 is 4.55 eV, and without phonons nothing is absorbed between the two.", "The transition across r²SCAN+rVV10's least direct gap, at Γ, is weak: its Kane energy 2|p|²/m is 0.02 eV, as a mean over polarisations. The first transition at that point whose mean Kane energy is 1 eV or more lies 0.68 eV higher.", "Direct absorption that is under 1 per μm, but can still matter in a thick piece, begins at the least direct gap of 4.61 eV.", "Some polarisation reaches 1 per μm at 5.01 eV, and at 5.45 eV all of them do, a spread of 0.43 eV. The first polarisation lies along b and the last at 45° from c, 90° apart.", "Up to 12 eV, the mean ε₂, smoothed by 0.1 eV, has peaks of 2.5 at 8.1 eV, 3.6 at 10.4 eV and 3.6 at 11.6 eV."]}, "run_times": {"this_property": ["HSE06 single point with band energies (20 atoms, 12 k-points, bands at 3 k-points): 49 s on 16 vCPUs (Intel Xeon).", "r²SCAN+rVV10 single point with independent-particle optics (20 atoms, 30 k-points, 15-point k-mesh for the optics, 194 bands, k·p interpolation between the k-points): 3.2 min on 4 vCPUs (Intel Xeon).", "r²SCAN+rVV10 single point with independent-particle optics (20 atoms, 30 k-points, 1 k-point for the optics, 49 empty bands): 33 s on 16 vCPUs (Intel Xeon).", "Together these used 35 vCPU-minutes."]}}